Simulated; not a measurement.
{"formula": "Cs4RbCl5", "space_group": "I4/mmm", "property": "relaxed structure and formation energy", "method": {"name": "r²SCAN+rVV10", "program": "dft"}, "notes": ["A learned potential took the relaxation's first steps, and DFT finished it. No distortion of lower symmetry was looked for, except any that an order of spins or orbitals brings, so the crystal may be unstable against one.", "The hull is built from a list of measured and predicted phases of these elements, in the same method. Most of those were relaxed by a learned potential and then loosely by DFT, which in a few left the potential's cell as it was.", "A label such as Cs1 counts that element's sites, in the structure's order.", "The formation energy is relative to bcc Cs, bcc Rb and Cl₂ molecules.", "The gap of a halide in r²SCAN+rVV10 is typically 25 to 35% too narrow, by our tests."], "values": {"formation_energy_eV_per_atom": -2.291, "energy_above_hull_meV_per_atom": 38, "cohesive_energy_eV_per_atom": 3.34, "band_gap_eV": 5.39, "gap_is_direct": false, "least_direct_gap_eV": 5.43, "density_g_per_cm3": 3.27, "volume_Å3_per_atom": 40.32, "magnetic_order": "none", "dimensions_of_bonding": 3, "is_polar": false, "nearest_neighbours_Å": {"Rb–Cl": 3.3, "Cs–Cl": 3.39}, "neighbours": {"Cs1": "6 Cl (4 at 3.43, 1 at 3.46 and 1 at 3.50 Å) [CsCl₆ octahedron]", "Cs2": "6 Cl (1 at 3.39, 4 at 3.43 and 1 at 3.47 Å) [CsCl₆ octahedron]", "Rb": "6 Cl (2 at 3.30 and 4 at 3.43 Å) [RbCl₆ octahedron]", "Cl1": "2 Cs at 3.39 Å and 4 Rb at 3.43 Å", "Cl2": "1 Rb at 3.30 Å and 5 Cs (4 at 3.43 and 1 at 3.50 Å)", "Cl3": "6 Cs (4 at 3.43, 1 at 3.46 and 1 at 3.47 Å)"}, "lowest_mixture_of_other_formulas": [{"formula": "CsCl", "space_group": "Pm-3m", "share_of_atoms": 0.8, "formation_energy_eV_per_atom": -2.341, "structure_is_from": "the Materials Project"}, {"formula": "RbCl", "space_group": "Pm-3m", "share_of_atoms": 0.2, "formation_energy_eV_per_atom": -2.282, "structure_is_from": "the Materials Project"}], "energy_above_that_mixture_meV_per_atom": 38}, "structure": {"cell": {"a": 4.853, "c": 34.242}, "sites": [["Cs", "4e", 0, 0, 0.1986], ["Cs", "4e", 0, 0, 0.4009], ["Rb", "2a", 0, 0, 0], ["Cl", "2b", 0, 0, 0.5], ["Cl", "4e", 0, 0, 0.0964], ["Cl", "4e", 0, 0, 0.2996]], "relaxed_in": "r²SCAN+rVV10", "before_relaxation": {"source": "a calculated one from the Alexandria database", "space_group": "I4/mmm", "cell": {"a": 4.955, "c": 34.958}, "sites": [["Cs", "4e", 0, 0, 0.199], ["Cs", "4e", 0, 0, 0.4014], ["Rb", "2a", 0, 0, 0], ["Cl", "2b", 0, 0, 0.5], ["Cl", "4e", 0, 0, 0.0967], ["Cl", "4e", 0, 0, 0.3004]]}}, "notes_on_the_results": {"notes": ["The RbCl in the mixture lies 5 meV per atom below its usual form, which is in space group Fm-3m (COD 9009736).", "Another structure of this formula, one from Alexandria in space group Immm, lies 2 meV per atom below the crystal, which counts as a tie, and has nearly the same volume.", "No moments survive from a start with parallel spins.", "The band gap is indirect, from the zone-boundary point k = (0.5, 0.5, 0) to Γ. The least direct gap lies at Γ. Here k is in the reciprocal axes of the conventional cell."], "on_the_method": {"known_error": "On compounds with a large volume per atom in our tests, it missed measured formation enthalpies by 0.06 eV per atom and volumes by 1.7% on average. Its competing phases and elements may have used any of our builds. Put on one zero, their energies agreed within 0.13 meV per atom in nine of ten, but about one magnetic run in fifty ended in another state."}}, "run_times": {"relaxation_and_ground_state": ["The learned potential PET-MAD, first guess at the structure, which DFT may not use (10 atoms): 21 s on 4 vCPUs (AMD EPYC).", "r²SCAN+rVV10 single point (10 atoms, 25 k-points, spin-polarised): 31 s on 4 vCPUs (Intel Xeon).", "r²SCAN+rVV10 relaxation (10 atoms, 25 k-points, 5 steps): 19 s on 4 vCPUs (Intel Xeon).", "r²SCAN+rVV10 relaxation (10 atoms, 128 k-points, 2 steps): 9 s on 16 vCPUs (Intel Xeon).", "r²SCAN+rVV10 single point with band energies, 4 runs (10 atoms, 25 k-points): from 14 s (bands at 8 k-points) to 28 s (bands at 13 k-points) on 4 vCPUs (Intel Xeon), summing to 82 s.", "Together these used 13 vCPU-minutes."]}}